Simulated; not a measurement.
{"formula": "Ti6CuZn5", "space_group": "Cmmm", "property": "magnetic ground state among collinear orders", "method": {"name": "r²SCAN", "program": "dft", "known_error": "On metals with no moment on V to Ni or in an f shell in our tests, it told rightly whether a magnet has a net moment or is an antiferromagnet in 4 of 7, gave moments to 7 of 18 that have no magnetic order, and made weak magnets' moments several times too large. Its competing phases and elements may have used any of our builds. Put on one zero, their energies agreed within 0.13 meV per atom in nine of ten, but about one magnetic run in fifty ended in another state."}, "notes": ["The moments are spins alone, and a site's is that within a sphere whose radius is about 0.4 of its atom's shortest bond.", "A label such as Ti1 counts that element's sites, in the structure's order.", "r²SCAN can give a metal moments that are too large, or that the real one lacks, and can choose the wrong order."], "caution": "Some of these results are doubtful; see the notes after them.", "values": {"magnetic_order": "antiferromagnetic", "kind_of_order_is_decided_in_this_method": true, "net_moment_μB_per_formula_unit": 0.0, "site_moments_μB": {"Ti1": [0.7, -0.7], "Ti2": [0.66, -0.66]}, "list_of_orders": [{"order": "the ground state's order (spins opposed in none of the Ti1–Ti2 pairs at 3.06 Å, none of the Ti2–Ti2 pairs at 3.12 Å, all of the Ti1–Ti1 pairs at 3.15 Å and all of the Ti2–Ti2 pairs at 3.17 Å)", "energy_meV_per_magnetic_atom": -41}, {"order": "spins opposed in half of the Ti1–Ti2 pairs at 3.06 Å, half of the Ti2–Ti2 pairs at 3.12 Å, none of the Ti1–Ti1 pairs at 3.15 Å and none of the Ti2–Ti2 pairs at 3.17 Å", "energy_meV_per_magnetic_atom": -30}, {"order": "spins opposed in none of the Ti1–Ti2 pairs at 3.06 Å, all of the Ti2–Ti2 pairs at 3.12 Å, all of the Ti1–Ti1 pairs at 3.15 Å and all of the Ti2–Ti2 pairs at 3.17 Å (0.4 to 0.7 μB on Ti)", "energy_meV_per_magnetic_atom": -21}, {"order": "parallel spins (0.5 μB on Ti)", "energy_meV_per_magnetic_atom": 0}]}, "structure": {"cell": {"a": 4.359, "b": 13.074, "c": 6.421}, "sites": [["Ti", "4k", 0, 0, 0.2455], ["Ti", "8n", 0, 0.3356, 0.2468], ["Cu", "2b", 0.5, 0, 0], ["Zn", "2c", 0.5, 0, 0.5], ["Zn", "4i", 0, 0.1672, 0], ["Zn", "4j", 0, 0.1683, 0.5]], "relaxed_in": "r²SCAN", "starting_structure": "a calculated one from the Alexandria database"}, "ground_state": {"method": "r²SCAN", "program": "dft", "energy_above_hull_meV_per_atom": 39}, "notes_on_the_results": {"notes": ["By their coarse meshes of k-points, the list's energies can be several meV off.", "Spins are parallel out to 3.12 Å, and opposed in all of the Ti1–Ti1 pairs at 3.15 Å and in all of the Ti2–Ti2 pairs at 3.17 Å. The spins form alternating (001) layers, 3.3 Å apart.", "This is the lowest state found from 43 collinear starts. The list's distances and energies, per Ti, are from rougher runs with fewer k-points, on one structure close to the final one. With the two compared states relaxed and with the full k-points, this state lies 22 meV per Ti below the state that parallel spins led to. Some spins of a parallel start turned over by themselves, so there is no relaxed parallel state to compare with. One of the rougher runs did end with its spins parallel (0.3 to 0.6 μB on Ti), at −10.2 on the list's scale. The list leaves out further states, from −10.2 up."]}}